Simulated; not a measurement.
{"property": "core-level binding energies and their shifts (XPS)", "surface": "amorphous HfO₂ with 6.7 OH per nm²", "species": "SiMe3F (fluorotrimethylsilane), adsorbed whole. Its F is bonded to 1 Hf of the surface.", "structure_from": "r²SCAN+rVV10 in our DFT code relaxed it, after a search with a learned potential. It's the lowest structure found in which the adsorbate stays whole, and its reactions, which may lead lower, weren't searched for. In that functional it lies at -0.89 eV from the clean slab and the free adsorbate.", "series": ["Core levels after adsorption of trimethylsilyl compounds, Me3SiX, on amorphous HfO₂ with 6.7 OH per nm², changing the group X", "Core levels after adsorption of SiMe3F on hydroxylated amorphous oxides, changing the oxide"], "slab": "The slab was cut from a glass that the learned potential PET-MAD-S 1.6 quenched from the melt, and that r²SCAN+rVV10 relaxed to zero stress. Its lower part is held, and carries three split water molecules. That potential placed the water, and annealed the slab, and r²SCAN+rVV10 then chose among several forms. Here its cell has 63 O, 28 Hf, 23 H, Si, 3 C and F in all, on 1.19 nm², which makes 0.84 of the added species per nm². This is one patch of 1.2 nm² of one glass, whose sites differ from each other and from other patches'.", "definition": "A binding energy is the energy that takes one electron out of that atom's core shell, with the other electrons relaxed and the nuclei held, as in the main line of an X-ray photoelectron spectrum (XPS). It counts from the clean face's vacuum level, with the substrate's own lines held where they are on the clean face, as spectra are aligned in practice. A measured spectrum counts from the sample's Fermi level, and so lies several eV lower, so it's the distances between the lines here, the substrate's included, that compare with one. A shift is this line less the other, so that a positive one is a higher binding energy. Its initial-state part is the change in the depth of the shell's Kohn–Sham level without a hole, and its final-state part is the rest, which is negative where the hole is better screened. Satellites, multiplets and vibrations are left out.", "method": "Plane-wave PAW DFT in VASP 6.6.1, in r²SCAN, HSE06 and PBEsol, all on that one structure, with a cutoff of 450 eV, real-space projectors, Gaussian smearing of 0.05 eV, the Γ point, and the Coulomb kernel cut off across the vacuum. The PAW files are O, Hf_sv_GW, H, Si_GW, C and F. Each energy is the difference of two self-consistent total energies, with and without the hole (ΔSCF). The hole is spherical and has no spin, and the rest of the core is frozen. The runs have no spin. The electron leaves the slab. Our own classical correction turns the thin slab, with a hole in every cell, into a thick solid with one hole. It treats the hole as a charge in a layered dielectric (after Komsa and Pasquarello, Phys. Rev. Lett. 110, 095505, 2013), whose permittivity is the slab's own answer to a field in r²SCAN. With a hole the bands' fillings are held, with few or no empty bands, so VASP's warnings of too few bands and of their order are expected. The energy is minimised until a step gains under 3 meV, or for at most 16 steps (twice, if those still gain over 30), in PBEsol from the ground state's orbitals, and then in each other functional from the last one's. That aims at the state which grows out of the ground state, though where the hole pulls an empty level down, electrons can drift into it. Charges are Bader's, from critic2, and count the hole's own. They're only a rough guide to a shift, since a hole makes its atom's basin swell, and the border between two atoms of one element moves easily. So a species' gain of Bader electrons overstates what the hole draws from the slab, most of all where its atom is bonded to the surface. A bond here is a distance within about 0.4 Å of the sum of two covalent radii.", "scale": "The calculation gives only differences, so each functional is made to match one measured line of each element, which no shift depends on: Si 2p3/2 at 107.1 eV in SiH4 gas (our estimate from the 107.3 eV that Ozaki et al., 2016 give for Si 2p, which we take for the doublet's centre); F 1s at 694.31 eV in HF gas (as given by Beach, 1985); C 1s at 290.84 eV in CH4 gas (as given by Wang and Chong, 2025); Hf 4f7/2 at 14.2 eV from the Fermi level in hafnium (as given by the X-Ray Data Booklet), with HSE06 made to match r²SCAN on HfCl4 gas instead; O 1s at 539.9 eV in H2O gas (as given by Ozaki et al., 2016). ", "known_errors": "Our lab check was on OH, water and small molecules on oxides, half of them on TiO₂. r²SCAN missed 14 measured shifts between two lines of one element in one sample by 0.30 eV on average, or 11% of their mean size (HSE06 by 0.31 eV and PBEsol by 0.29 eV), and by 1.1 at most, and had the right sign in 14 of the 14 of 0.2 eV or more. It missed 4 distances between lines of unlike elements by 0.34 eV on average, or 0.16% (HSE06 by 0.26 eV and PBEsol by 0.53 eV), and by 0.5 at most. That met our own marks. It had no case like this one, with such a species on this sort of substrate, so these values' errors may be larger. A transition metal's own line in a compound is less sure: r²SCAN missed 6 measured shifts of Ti, Cr, Fe and Co between gases by 0.45 eV on average, or 18% (HSE06 by 0.30 eV). The scale of Hf is set in a metallic crystal, and carries over to other materials less well. On such scales r²SCAN's binding energies of gases were off from measurements by -0.1 to +0.1 eV for Sn, -1.2 to -0.3 eV for Ti, -1.1 to -0.3 eV for Cr, +0.3 to +0.4 eV for Fe and +0.2 to +0.9 eV for Co (at most 0.3%), and no other element was tested. A distance between such a line and another element's has that error too, and shifts between like compounds should be surer. On the molecules by which we chose the PAW files, r²SCAN's shifts differed on average from those of all-electron PySCF, whose whole core relaxes, by 0.18 eV for Si (7%; 6 molecules; 0.11 eV in the final-state part alone), 0.03 eV for F (3%; 8 molecules; 0.01 eV in the final-state part alone), 0.05 eV for C (1%; 10 molecules; 0.03 eV in the final-state part alone), 0.04 eV for Hf (2%; 3 molecules; 0.25 eV in the final-state part alone) and 0.03 eV for O (2%; 8 molecules; 0.05 eV in the final-state part alone). In tests on a few insulators and semiconductors, a line moved by 0.03 eV on average and 0.16 at most with the holes twice as far apart, at the same coverage (21 holes, in PBEsol); by 0.03 eV on average and 0.10 at most with a thicker slab (9 holes, in PBEsol); by 0.01 eV on average and 0.08 at most with a finer k-mesh (15 holes, in PBEsol); by 0.03 eV on average and 0.13 at most with a cutoff of 600 eV and exact projectors (9 holes, in r²SCAN). Between our thin slabs of one compound, the distance of the substrate's own lines from each other varies by up to about 0.4 eV (0.7 in SrTiO₃). No shift of a surface species from a free molecule was checked against measurements, and such a one also has the error of the face's vacuum level. The lines are for this coverage, and include the field of the species in the other cells. In three PBEsol tests outside metals, a quarter of the coverage moved a line by 0.14 to 0.37 eV, or 14 to 27% of the species' change to the vacuum level. A line also depends on its structure: bonds 0.02 Å shorter moved one molecule's Hf 4f by 0.22 eV.", "substrate": {"about": "Its own lines are of a hole on one atom near the clean slab's middle, which is only 6 Å under its outermost atoms, moved by their initial-state shifts to the mean of that element's atoms there.", "binding_energy_eV": {"Hf 4f7/2": {"r²SCAN": 20.53, "HSE06": 20.5, "PBEsol": 20.19}, "O 1s": {"r²SCAN": 534.35, "HSE06": 534.35, "PBEsol": 534.51}}, "standard_deviation_of_those_atoms'_levels_in_r²SCAN_eV": {"Hf": 0.2, "O": 0.3}, "electronic_permittivity_in_the_slab's_middle_in_r²SCAN": 4.4, "change_of_the_vacuum_level_from_the_clean_face's_in_r²SCAN_eV": -0.45}, "lines": [{"line": "Si 2p3/2", "atom": "Si1", "which_is": "Si in SiMe3F, bonded to F and 3 C", "atoms_like_it_with_itself": 1, "bond_lengths_ang": {"F": [1.65], "C": [1.85, 1.85, 1.86]}, "height_over_the_clean_face's_outermost_heavy_atom_ang": 0.0, "binding_energy_eV": {"r²SCAN": 106.6, "HSE06": 106.66, "PBEsol": 106.48}, "shifts": [{"from": "free SiMe3F's Si bonded to F and 3 C", "eV": {"r²SCAN": -0.45, "HSE06": -0.43, "PBEsol": -0.54}, "initial-state_part_in_r²SCAN_eV": 0.63, "final-state_part_in_r²SCAN_eV": -1.08}], "in_r²SCAN": {"bader_charge_without_and_with_the_hole_e": [2.91, 2.11], "species'_gain_of_bader_electrons_with_the_hole": 0.08, "correction_for_the_hole's_images_already_included_eV": 2.93}}, {"line": "F 1s", "atom": "F2", "which_is": "F in SiMe3F, bonded to Si, and to Hf of the surface", "atoms_like_it_with_itself": 1, "bond_lengths_ang": {"Si": [1.65], "surface Hf": [2.36]}, "height_over_the_clean_face's_outermost_heavy_atom_ang": -1.3, "binding_energy_eV": {"r²SCAN": 691.6, "HSE06": 691.52, "PBEsol": 691.45}, "shifts": [{"from": "free SiMe3F's F bonded to Si", "eV": {"r²SCAN": -0.26, "HSE06": -0.26, "PBEsol": -0.4}, "initial-state_part_in_r²SCAN_eV": 1.27, "final-state_part_in_r²SCAN_eV": -1.53}], "in_r²SCAN": {"bader_charge_without_and_with_the_hole_e": [-0.87, -0.07], "species'_gain_of_bader_electrons_with_the_hole": 0.09, "correction_for_the_hole's_images_already_included_eV": 2.76}}, {"line": "C 1s", "atom": "C3", "which_is": "C in SiMe3F, bonded to 3 H and Si", "atoms_like_it_with_itself": 3, "bond_lengths_ang": {"H": [1.09, 1.09, 1.09], "Si": [1.85]}, "height_over_the_clean_face's_outermost_heavy_atom_ang": 0.0, "binding_energy_eV": {"r²SCAN": 289.3, "HSE06": 289.35, "PBEsol": 289.27}, "shifts": [{"from": "free SiMe3F's C bonded to 3 H and Si", "eV": {"r²SCAN": -0.83, "HSE06": -0.81, "PBEsol": -0.92}, "initial-state_part_in_r²SCAN_eV": 0.29, "final-state_part_in_r²SCAN_eV": -1.12}], "in_r²SCAN": {"bader_charge_without_and_with_the_hole_e": [-0.82, -1.44], "species'_gain_of_bader_electrons_with_the_hole": 0.07, "range_of_the_like_atoms'_initial-state_shifts_from_this_one_eV": [-0.16, 0.23], "correction_for_the_hole's_images_already_included_eV": 2.91}}, {"line": "Hf 4f7/2", "atom": "Hf4", "which_is": "surface Hf bonded to 6 O, and to F of the species", "atoms_like_it_with_itself": 1, "bond_lengths_ang": {"O": [1.98, 2.06, 2.08, 2.12, 2.2, 2.25], "species F": [2.36]}, "height_over_the_clean_face's_outermost_heavy_atom_ang": -3.3, "binding_energy_eV": {"r²SCAN": 20.85, "HSE06": 20.84, "PBEsol": 20.49}, "shifts": [{"from": "the substrate's own line", "eV": {"r²SCAN": 0.32, "HSE06": 0.34, "PBEsol": 0.3}, "initial-state_part_in_r²SCAN_eV": 0.22, "final-state_part_in_r²SCAN_eV": 0.1}], "in_r²SCAN": {"bader_charge_without_and_with_the_hole_e": [2.64, 2.79], "correction_for_the_hole's_images_already_included_eV": 2.43}}], "agreement_of_the_functionals": {"shifts_whose_sign_they_agree_on": 4, "shifts_whose_sign_they_disagree_on": 0, "their_mean_span": "0.10 eV, or 22% of the shifts' mean size"}, "clean_face's_top_atoms'_binding_energies_in_r²SCAN_eV": ["Hf bonded to 6 O, 3.3 Å deep: 20.79", "Hf bonded to 7 O, 3.3 Å deep: 20.74"], "structure": {"about": "In Å, with z along the outward normal. The atoms with lines are numbered, and the rest of the species and the slab's nearest atoms follow.", "cell_ang": [[11.045, 0.0, 0.0], [-0.301, 10.819, 0.0], [0.0, 0.0, 25.0]], "atoms": ["Si1 0.00 0.00 0.00", "F2 -0.75 0.60 -1.34", "C3 1.67 0.78 -0.03", "Hf4 -1.48 -0.51 -3.29", "H 2.20 0.51 -0.95", "H 2.29 0.46 0.82", "H 1.61 1.87 0.01", "C -1.09 0.60 1.38", "H -1.19 1.69 1.35", "H -2.09 0.16 1.28", "H -0.69 0.33 2.36", "C 0.07 -1.85 -0.09", "H -0.83 -2.31 -0.50", "H 0.19 -2.24 0.93", "H 0.93 -2.18 -0.67", "O -2.42 -1.01 -4.96", "O -0.56 1.05 -4.26", "O 0.54 -0.97 -3.12", "O -2.98 -0.87 -1.84", "O -2.85 1.21 -3.38", "O -1.17 -2.72 -3.63", "O -2.48 -3.84 -1.52", "H 3.32 3.54 -0.87", "H -6.61 -0.78 -1.03", "H -3.12 -1.82 -1.64", "O 3.19 0.57 -3.40", "O 2.92 -2.86 -2.62", "O 3.98 2.94 -1.23", "H -3.89 2.16 -0.04", "H -3.07 -4.36 -0.95", "Hf 1.04 -2.89 -3.75", "Hf 1.37 0.40 -4.51", "O -6.01 -0.81 -1.78", "Hf -1.73 -2.77 -5.73", "Hf -4.49 0.66 -2.40", "O 0.35 -4.64 -2.86", "Hf -1.93 2.46 -4.87", "Hf 3.49 2.67 -3.32", "O 0.56 -0.50 -6.24"]}, "run_times": ["the ground state of a slab in VASP, in PBEsol and then r²SCAN and then HSE06, with its answer to a field (119 atoms): 2,376 s on 16 vCPUs (AMD EPYC).", "a core hole of a slab in VASP, in PBEsol and then r²SCAN and then HSE06, 4 runs (119 atoms): 1,111 to 1,778 s each on 16 vCPUs (AMD EPYC, Intel Xeon)."]}